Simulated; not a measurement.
{"material": "amorphous SiO₂/largely crystalline HfO₂ with an oxide layer of 75% Pr and 25% Sc", "family": "dipole layers between amorphous silica and largely crystalline hafnia", "design": {"dopant": "Pr", "codopant": "Sc", "share": 25}, "added_cations_1e14_per_cm2": {"Pr": 5.44, "Sc": 1.81}, "method": "Learned potentials made this structure. NEP89 quenched the two films, and PET-MAD relaxed them, and then, with every mass set to 25 u, melted the middle of the stack at 5000 K, held it at 3200 K for 4.5 ps, cooled it to 1400 K in 9 ps and then to 100 K, and relaxed it. r²SCAN in our DFT code at 500 eV (PAW, Γ point, dipole correction) then relaxed it for up to 12 steps, towards 0.12 eV/Å. Atoms tagged 0 stayed where the potentials put them, and those tagged 2 moved as one body. The undoped stacks' and crystalline oxides' values were calculated beforehand in our DFT code, with the same PAW files. A threshold shift is the vacuum step of a blank, which is the same stack with a layer of HfO₂, less this stack's. The learned potential is poor for open 4f shells, so it melted La in place of Pr, and only the DFT relaxation tells the two apart. There Pr is trivalent, with its 4f electrons held in the core, so their levels are left out of the gap.", "check_against_measurements": "This method missed its check: for six elements, differences between mean shifts were 0.32 V off, where 0.25 was allowed and predicting no change gives 0.44. That supports a large change's direction, and not its size. The other quantities are unchecked. No measured shift was compared for Pr. Measured with Sc alone, in other stacks: −0.05 V for a whole film of its oxide, with fixed charge taken out (Adachi et al., ECS Transactions 11(4), 157, 2007).", "limits": "There is no silicon channel, gate metal or fixed charge, and the layer was put at the interface by hand. The potentials have no explicit long-range electrostatics. PET-MAD's energies favour large dipoles more than r²SCAN's do, so it probably exaggerates differences between layers. The slab's free faces can set its gap. The melt's height is fixed by an assumed volume for each oxide, which the added thickness mostly repeats.", "note": "This is one small glass. Its step scatters from glass to glass by 0.6 to 1.2 V, depending on the layer, so only the mean of many is a prediction. A state's shares are as our DFT code divides it among the atoms, and another division would give other shares.", "caution": "Some of these results are doubtful; see the notes after them.", "zero_of_the_shifts": "The blank only adds HfO₂ to HfO₂, which should shift nothing, yet its vacuum step lies 0.26 ± 0.05 V from that of the stack with no layer, for an unknown cause. So the zero of these shifts is unsure by about that much, and those from the blank were mostly more negative than the measured ones.", "threshold_shift_of_all_cells_V": {"mean": -0.651, "standard_error": 0.072, "cells": 128, "mean_from_the_stack_with_no_layer": -0.387}, "r2SCAN": {"vacuum_step_hafnia_less_silica_eV": -0.498, "slab_gap_eV": 4.243, "highest_filled_state_shares": {"Si": 0.0, "O": 0.96, "Hf": 0.04, "Pr": 0.0, "Sc": 0.0}, "lowest_empty_state_shares": {"Si": 0.15, "O": 0.68, "Hf": 0.02, "Pr": 0.14, "Sc": 0.01}, "threshold_shift_V": -1.343, "largest_force_left_eV_per_angstrom": 0.033, "dopants": {"Pr": {"effective_coordination_number": 5.23, "oxygen_bond_angstrom": 2.406, "share_of_its_oxygens_on_Si": 0.44, "share_of_its_oxygens_on_Hf": 0.56}, "Sc": {"effective_coordination_number": 5.28, "oxygen_bond_angstrom": 2.096, "share_of_its_oxygens_on_Si": 0.42, "share_of_its_oxygens_on_Hf": 0.5}}, "Si_O_Si_bridges": 41, "oxygens_on_one_Si": 14, "O_O_bonds": 0}, "structure_from_the_learned_potentials": {"cell_angstrom": [10.5, 10.5, 29.0], "elements": "Si O O O O Si Si O O O Si O Si O O Si Si O Si Si O O O O O O O Si O O Si O O O O O O O Si O Si Si O O Si O Si O O O O Si O O O O Si O O O Si O O Si O O Si O O Si Si Si O O O O Hf O O Hf Hf O O O O O Hf O O O O O Hf O O O Hf O O O O O O Hf O O Hf Hf Hf O O O O O Hf O O Hf Hf Hf O O Hf O O Hf O O O O Hf Hf O O Hf O Hf O Hf Hf O Hf Hf O O Pr O O Pr Sc Pr O Pr O O O O O O Sc Pr O O Pr", "tags": "11111010010010001101010101001101001111001001101010010010000111100101101111211121121112111212112221221111212212122111111222222121212211222212222211111111111111111111", "positions_angstrom": [[0.685, 4.202, 14.42], [4.663, 5.6, 14.351], [0.85, 8.831, 11.745], [6.257, 3.042, 13.274], [0.782, 4.192, 12.728], [1.683, 9.349, 5.77], [9.439, 6.142, 9.453], [3.358, 4.165, 8.365], [4.925, 0.256, 5.527], [8.938, 6.824, 10.803], [9.61, 0.079, 5.954], [5.833, 0.377, 7.994], [3.397, 1.75, 11.255], [0.012, 7.313, 8.646], [5.95, 8.423, 5.198], [5.747, 9.278, 8.264], [8.457, 3.19, 9.648], [7.053, 5.612, 15.646], [7.364, 8.308, 6.042], [5.956, 1.446, 13.098], [2.105, 6.207, 7.613], [2.909, 5.76, 12.488], [8.967, 1.576, 5.776], [0.874, 2.774, 15.178], [4.511, 8.769, 7.318], [5.559, 8.735, 9.763], [7.072, 8.589, 7.625], [4.584, 9.181, 5.724], [8.969, 2.141, 10.807], [2.373, 0.578, 11.656], [1.116, 0.447, 8.075], [5.49, 0.563, 14.368], [8.209, 4.13, 6.466], [3.106, 8.949, 5.046], [9.312, 8.345, 13.538], [2.998, 7.597, 14.578], [7.048, 3.829, 10.153], [4.814, 1.446, 11.923], [8.014, 2.541, 6.698], [8.266, 6.064, 8.366], [10.489, 9.357, 13.04], [0.682, 6.831, 7.241], [0.907, 7.991, 6.163], [9.725, 0.136, 12.356], [4.406, 7.725, 10.421], [1.533, 2.036, 8.06], [8.763, 1.424, 12.248], [8.243, 2.182, 8.27], [3.9, 6.425, 9.543], [2.145, 10.183, 7.082], [6.48, 2.259, 6.29], [1.895, 9.699, 10.887], [10.131, 0.107, 7.511], [10.202, 5.732, 6.585], [7.255, 0.715, 12.38], [7.892, 6.78, 5.873], [8.597, 5.654, 6.817], [3.987, 2.076, 7.1], [8.492, 9.428, 5.634], [9.604, 4.44, 9.586], [3.101, 6.084, 14.124], [5.297, 7.088, 11.597], [1.74, 5.11, 10.236], [5.31, 1.259, 6.731], [0.48, 10.253, 5.076], [3.585, 1.864, 9.659], [3.064, 2.584, 8.298], [1.258, 10.259, 9.521], [3.164, 8.716, 10.664], [2.675, 5.5, 8.933], [6.142, 6.26, 14.486], [2.007, 4.598, 11.778], [0.268, 8.04, 19.964], [5.3, 5.587, 18.269], [2.026, 9.379, 22.14], [0.343, 0.322, 20.206], [7.281, 9.624, 18.463], [7.452, 9.948, 16.329], [9.025, 9.379, 22.138], [5.643, 9.486, 15.713], [2.029, 6.988, 19.792], [3.776, 9.053, 23.952], [2.042, 8.512, 18.119], [0.644, 7.309, 16.05], [0.461, 10.164, 16.646], [2.022, 1.406, 21.938], [8.989, 6.862, 19.751], [0.279, 2.86, 20.145], [3.893, 8.032, 19.804], [5.525, 4.128, 22.138], [7.302, 5.572, 20.275], [9.026, 4.131, 22.142], [3.824, 9.609, 18.501], [7.647, 2.892, 15.873], [3.775, 1.36, 23.892], [0.274, 6.612, 23.903], [3.777, 10.492, 22.422], [6.186, 7.897, 14.532], [7.276, 6.611, 23.898], [2.026, 4.131, 22.137], [0.215, 5.565, 20.289], [7.165, 2.743, 19.624], [3.82, 0.237, 20.303], [5.537, 1.601, 19.906], [0.278, 3.801, 23.952], [5.553, 8.582, 17.607], [5.525, 7.907, 23.528], [0.274, 10.494, 22.423], [5.561, 6.759, 19.846], [7.274, 3.801, 23.954], [9.359, 2.943, 18.034], [0.274, 9.055, 23.951], [9.023, 1.407, 21.942], [3.887, 2.837, 19.874], [3.621, 4.397, 18.536], [2.018, 5.659, 18.321], [3.736, 5.54, 20.34], [9.037, 1.822, 19.785], [0.23, 9.577, 18.582], [9.025, 7.907, 23.529], [9.026, 6.658, 21.944], [3.777, 6.611, 23.9], [5.525, 2.656, 23.528], [5.523, 1.406, 21.942], [0.275, 1.361, 23.895], [2.02, 1.792, 19.857], [7.274, 9.052, 23.953], [3.652, 9.902, 16.288], [5.523, 6.654, 21.945], [1.028, 9.744, 14.186], [9.025, 2.656, 23.528], [2.024, 7.908, 23.532], [1.926, 3.124, 18.176], [7.152, 8.046, 19.756], [0.276, 5.246, 22.429], [5.526, 9.378, 22.136], [3.776, 5.245, 22.427], [7.276, 1.36, 23.899], [1.815, 8.809, 15.798], [7.276, 5.243, 22.426], [2.024, 6.658, 21.947], [2.026, 2.656, 23.524], [7.277, 10.494, 22.425], [3.775, 3.802, 23.952], [2.062, 5.046, 14.826], [9.067, 7.196, 15.949], [3.041, 3.302, 11.704], [2.309, 0.582, 18.294], [7.558, 8.012, 12.019], [7.929, 3.943, 14.303], [7.206, 4.205, 17.734], [9.032, 8.385, 18.144], [5.561, 4.617, 11.576], [5.512, 0.481, 18.253], [7.014, 5.791, 13.146], [9.132, 5.707, 18.084], [9.764, 4.891, 14.789], [8.979, 2.375, 13.52], [7.24, 0.24, 20.274], [0.275, 4.335, 18.664], [9.351, 1.391, 16.07], [8.988, 0.401, 18.349], [4.424, 3.282, 17.072], [2.86, 1.911, 16.337]]}, "structure_after_r2SCAN": {"cell_angstrom": [10.5, 10.5, 29.0], "elements": "Si O O O O Si Si O O O Si O Si O O Si Si O Si Si O O O O O O O Si O O Si O O O O O O O Si O Si Si O O Si O Si O O O O Si O O O O Si O O O Si O O Si O O Si O O Si Si Si O O O O Hf O O Hf Hf O O O O O Hf O O O O O Hf O O O Hf O O O O O O Hf O O Hf Hf Hf O O O O O Hf O O Hf Hf Hf O O Hf O O Hf O O O O Hf Hf O O Hf O Hf O Hf Hf O Hf Hf O O Pr O O Pr Sc Pr O Pr O O O O O O Sc Pr O O Pr", "tags": "11111010010010001101010101001101001111001001101010010010000111100101101111211121121112111212112221221111212212122111111222222121212211222212222211111111111111111111", "positions_angstrom": [[0.843, 4.319, 14.386], [4.821, 5.708, 14.262], [0.9, 8.807, 11.672], [6.382, 3.149, 13.156], [0.881, 4.271, 12.706], [1.683, 9.349, 5.77], [9.444, 6.149, 9.451], [3.358, 4.165, 8.365], [4.925, 0.256, 5.527], [8.958, 6.842, 10.789], [9.61, 0.079, 5.954], [5.833, 0.377, 7.994], [3.465, 1.768, 11.228], [0.012, 7.313, 8.646], [5.95, 8.423, 5.198], [5.747, 9.278, 8.264], [8.474, 3.219, 9.625], [7.249, 5.822, 15.515], [7.364, 8.308, 6.042], [6.06, 1.561, 13.011], [2.105, 6.207, 7.613], [3.05, 5.792, 12.404], [8.967, 1.576, 5.776], [1.066, 2.874, 15.091], [4.511, 8.769, 7.318], [5.595, 8.735, 9.758], [7.072, 8.589, 7.625], [4.584, 9.181, 5.724], [9.031, 2.183, 10.763], [2.456, 0.585, 11.645], [1.116, 0.447, 8.075], [5.556, 0.76, 14.305], [8.209, 4.13, 6.466], [3.106, 8.949, 5.046], [9.364, 8.411, 13.484], [3.186, 7.73, 14.404], [7.072, 3.862, 10.103], [4.908, 1.508, 11.848], [8.014, 2.541, 6.698], [8.266, 6.064, 8.366], [10.552, 9.388, 12.949], [0.682, 6.831, 7.241], [0.907, 7.991, 6.163], [9.802, 0.154, 12.23], [4.435, 7.724, 10.407], [1.533, 2.036, 8.06], [8.859, 1.456, 12.196], [8.243, 2.182, 8.27], [3.92, 6.421, 9.537], [2.145, 10.183, 7.082], [6.48, 2.259, 6.29], [1.95, 9.716, 10.869], [10.131, 0.107, 7.511], [10.202, 5.732, 6.585], [7.341, 0.77, 12.334], [7.892, 6.78, 5.873], [8.597, 5.654, 6.817], [3.987, 2.076, 7.1], [8.492, 9.428, 5.634], [9.634, 4.456, 9.55], [3.259, 6.196, 14.026], [5.345, 7.12, 11.577], [1.748, 5.125, 10.227], [5.31, 1.259, 6.731], [0.48, 10.253, 5.076], [3.604, 1.85, 9.633], [3.064, 2.584, 8.298], [1.283, 10.278, 9.518], [3.215, 8.738, 10.62], [2.675, 5.5, 8.933], [6.293, 6.399, 14.365], [2.098, 4.637, 11.75], [0.477, 8.305, 19.761], [5.517, 5.818, 18.046], [2.238, 9.662, 21.908], [0.538, 0.603, 19.988], [7.486, 9.858, 18.268], [7.647, 10.104, 16.111], [9.236, 9.662, 21.906], [5.812, 9.638, 15.565], [2.23, 7.214, 19.562], [3.988, 9.336, 23.721], [2.242, 8.716, 17.918], [0.851, 7.443, 15.864], [0.647, 10.34, 16.442], [2.234, 1.69, 21.706], [9.2, 7.109, 19.538], [0.482, 3.138, 19.93], [4.094, 8.276, 19.607], [5.737, 4.411, 21.907], [7.514, 5.831, 20.037], [9.238, 4.414, 21.91], [4.013, 9.832, 18.321], [7.758, 3.073, 15.732], [3.987, 1.643, 23.661], [0.486, 6.895, 23.671], [3.989, 10.775, 22.19], [6.323, 8.04, 14.345], [7.487, 6.894, 23.666], [2.238, 4.414, 21.905], [0.434, 5.831, 20.043], [7.367, 2.98, 19.404], [4.035, 0.494, 20.075], [5.735, 1.845, 19.67], [0.49, 4.084, 23.72], [5.743, 8.763, 17.433], [5.737, 8.19, 23.297], [0.486, 10.777, 22.191], [5.764, 7.01, 19.613], [7.486, 4.084, 23.722], [9.584, 3.163, 17.809], [0.486, 9.338, 23.72], [9.235, 1.69, 21.71], [4.092, 3.084, 19.664], [3.844, 4.622, 18.304], [2.235, 5.886, 18.088], [3.946, 5.79, 20.1], [9.248, 2.075, 19.567], [0.44, 9.825, 18.388], [9.236, 8.19, 23.297], [9.238, 6.942, 21.712], [3.988, 6.894, 23.669], [5.736, 2.939, 23.296], [5.735, 1.689, 21.71], [0.487, 1.644, 23.663], [2.213, 2.058, 19.642], [7.485, 9.335, 23.721], [3.823, 10.087, 16.118], [5.735, 6.937, 21.713], [1.134, 9.818, 14.026], [9.237, 2.939, 23.296], [2.236, 8.191, 23.3], [2.139, 3.348, 17.952], [7.359, 8.302, 19.552], [0.487, 5.529, 22.197], [5.738, 9.661, 21.904], [3.988, 5.528, 22.195], [7.488, 1.643, 23.667], [1.986, 8.944, 15.641], [7.488, 5.526, 22.195], [2.236, 6.942, 21.716], [2.237, 2.939, 23.292], [7.488, 10.777, 22.193], [3.987, 4.085, 23.72], [2.231, 5.161, 14.753], [9.222, 7.384, 15.837], [3.121, 3.33, 11.668], [2.473, 0.784, 18.11], [7.586, 8.099, 11.969], [8.083, 4.068, 14.172], [7.423, 4.445, 17.566], [9.236, 8.608, 17.939], [5.602, 4.695, 11.556], [5.713, 0.678, 18.028], [7.124, 5.88, 13.025], [9.323, 5.935, 17.868], [9.919, 4.989, 14.754], [9.111, 2.402, 13.466], [7.443, 0.498, 20.044], [0.49, 4.576, 18.416], [9.54, 1.596, 15.923], [9.19, 0.623, 18.147], [4.678, 3.46, 16.908], [3.09, 2.054, 16.18]]}, "notes_on_the_results": {"known_limit": "Where our DFT code holds a lanthanide's 4f shell in the core, it uses pslibrary's PAW files with an added f projector. That projector was set by agreement with VASP, so a repeat in VASP isn't wholly independent. "}, "run_times": ["melt and quench of 2 cells with the learned potential PET-MAD, 64 runs (164 atoms): 2,229 to 6,141 s each on 4 vCPUs (AMD EPYC, Intel Xeon).", "r²SCAN relaxation in our DFT code, 128 runs (164 atoms): 141 to 1,591 s each on 16 vCPUs (AMD EPYC, Intel Xeon).", "HSE06 single point in our DFT code, 4 runs (164 atoms): 401 to 1,098 s each on 16 vCPUs (AMD EPYC, Intel Xeon)."]}